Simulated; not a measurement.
{"formula": "V4AuGaN2", "space_group": "P-6m2", "property": "magnetic ordering temperature, exchange couplings and magnons", "method": {"name": "r²SCAN linear response, with a classical Monte Carlo", "program": "The DFT code and UppASD 6.0.2"}, "notes": ["The spins are turned slightly, with all the electrons free to relax, and the energy is mapped on E = −Σ J e·e over pairs of unit vectors, so a positive J favours parallel spins.", "The Curie–Weiss temperature is much rougher than an ordering temperature, and can have the wrong sign where couplings compete.", "A coupling's neighbours are the number of such pairs that an atom of its first site has, on average.", "An element's sites are numbered as they come in the structure.", "The values leave out spin–orbit coupling.", "The remaining notes are on the crystal's structure and ground state.", "r²SCAN can give a metal moments that are too large, or that the real one lacks, and can choose the wrong order."], "caution": "Some of these results are doubtful; see the notes after them.", "values": {"curie_temperature_K": 175, "mean_field_temperature_K": 282, "curie_weiss_temperature_K": -686, "model_keeps_the_order": true, "magnon_bandwidth_meV": 225, "mean_spins_with_what_they_induce_μB": {"V1": 0.75, "V2": 0.89}, "chief_couplings": [{"pair": "V1–V2", "distance_Å": 2.69, "neighbours": 3, "spins": "opposed", "J_meV": -23.3}, {"pair": "V1–V2", "distance_Å": 3.99, "neighbours": 3, "spins": "opposed", "J_meV": -12.4}, {"pair": "V1–V1", "distance_Å": 2.95, "neighbours": 6, "spins": "parallel", "J_meV": -7.0}, {"pair": "V1–V1", "distance_Å": 4.2, "neighbours": 1, "spins": "parallel", "J_meV": 5.6}, {"pair": "V1–V1", "distance_Å": 5.13, "neighbours": 6, "spins": "parallel", "J_meV": -2.3}, {"pair": "V1–V1", "distance_Å": 5.89, "neighbours": 6, "spins": "parallel", "J_meV": -2.5}, {"pair": "V2–V2", "distance_Å": 2.95, "neighbours": 6, "spins": "parallel", "J_meV": -5.7}, {"pair": "V2–V2", "distance_Å": 5.1, "neighbours": 6, "spins": "parallel", "J_meV": -2.2}, {"pair": "V2–V2", "distance_Å": 5.35, "neighbours": 6, "spins": "parallel", "J_meV": 1.3}]}, "structure": {"cell": {"a": 2.946, "c": 12.829}, "sites": [["V", "2g", 0, 0, 0.3363], ["V", "2h", "1/3", "2/3", 0.1741], ["Au", "1a", 0, 0, 0], ["Ga", "1d", "1/3", "2/3", 0.5], ["N", "2i", "2/3", "1/3", 0.2539]], "relaxed_in": "r²SCAN", "starting_structure": "a calculated one from the Open Quantum Materials Database"}, "ground_state": {"method": "r²SCAN", "program": "dft", "energy_above_hull_meV_per_atom": 74, "magnetic_order": "ferrimagnetic", "kind_of_order_is_decided_in_this_method": false}, "notes_on_the_results": {"notes": ["In this calculation it is a metal. The moment on Au (0.11 μB) counts as induced, and not as a spin. Induced moments are by Hirshfeld's partitioning.", "All of one atom's couplings add up to: V1 +67.8, V2 +77.9 meV. In such a sum each counts as positive where it favours this order. The model fades them out between 12 and 24 Å, and each sum is of the faded ones, though the chief couplings are given whole. In the model, parallel spins lie 127 meV per spin above this order, with the structure held.", "In the model this order is stable against every small turn, so no spiral, canting or other order lies lower.", "Moments this small change their size as they turn, which the model leaves out, so the temperatures may be wrong by a factor of two or more. Couplings that oppose this order cancel 56% of those that favour it. The Monte Carlo's figure is sensitive to errors in that share. In a ferrimagnet the Curie–Weiss temperature describes only the susceptibility far above the transition, and says little about the transition itself.", "The magnons are from linear spin-wave theory without anisotropy, and the stiffness D of ħω = Dq² is 4330 meV Å², the geometric mean of three principal values that run from 3600 to 6200. That is an exchange stiffness A of 5.2 pJ/m. But the long waves depend too much on distant couplings for that to be given as a value. The higher magnons would be broadened by the electrons' spin flips. The model holds these small moments at a fixed size, so its magnons may be far off.", "The response is on a k-mesh of 1,156 points, with a smearing of 0.1 eV.", "A metal's distant couplings converge slowly. In our test on 142 metals of up to 16 atoms, by the force theorem, a k-mesh 1.5 times as fine, with the couplings faded out by 36 Å, changed the mean-field temperature by a median 1%. It changed those stiffnesses and magnon speeds that we would give as values by a median 3%, and one in ten by over 14%, and it reversed the order's stability against small turns in 9 of the metals."]}, "run_times": {"this_property": ["r²SCAN single point (8 atoms, 243 k-points, spin-polarised, light settings): 10 s on 4 vCPUs (AMD EPYC).", "r²SCAN single point with exchange couplings (8 atoms, 1,156 k-points, spin-polarised): 12 min on 8 vCPUs (Intel Xeon).", "UppASD, classical Heisenberg Monte Carlo temperature scan with the model's ground state and spin waves (4 spins and 4,788 couplings per cell, supercells of some thousands of spins): 8.0 min on 4 vCPUs (AMD EPYC).", "Together these used 2.1 vCPU-hours."]}}